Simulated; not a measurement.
{"formula": "CdPdF6", "space_group": "R-3", "property": "band gap", "method": {"name": "HSE06, without phonons or spin–orbit coupling, but for the values that name the coupling", "program": "dft", "known_error": "We have no test on such crystals, and in our tests on nine compounds of Pd, Pt or Ir without moments, none an oxide, fluoride or chloride, HSE06 missed the measured gap by 0.3 eV on average, either way."}, "notes": ["If this gap lies between the filled and the empty d levels of Pd, excitations within that shell can absorb light far below it.", "Coordinates of k are in the reciprocal axes of the conventional cell."], "values": {"band_gap_eV": 4.08, "gap_type": "direct", "valence_top_at": "zone-boundary point k = (0, 0.5, 1)", "conduction_bottom_at": "zone-boundary point k = (0, 0.5, 1)", "least_direct_gap_eV": 4.08, "band_gap_with_spin_orbit_eV": 4.07}, "structure": {"cell": {"a": 5.085, "c": 14.476}, "sites": [["Cd", "3a", 0, 0, 0], ["Pd", "3b", 0, 0, 0.5], ["F", "18f", 0.0217, 0.3673, 0.0892]], "relaxed_in": "r²SCAN", "starting_structure": "a calculated one from the Materials Project"}, "ground_state": {"method": "r²SCAN", "program": "dft", "energy_above_hull_meV_per_atom": 0, "band_gap_eV": 2.37, "magnetic_order": "none"}, "notes_on_the_results": {"notes": ["The gap with spin–orbit coupling is HSE06's, less the 0.01 eV that the coupling takes from the gap in r²SCAN on this structure."]}, "run_times": {"this_property": ["HSE06 single point with band energies (8 atoms, 98 k-points, bands at 2 k-points): 12 s on 16 vCPUs (AMD EPYC).", "r²SCAN+SOC single point with band energies (8 atoms, 98 k-points, with a search for the band edges over many further k-points): 7 s on 16 vCPUs (AMD EPYC).", "Together these used 5.1 vCPU-minutes.", "Of these, the runs added for a study of the band edges with spin–orbit coupling (methods run: r²SCAN+SOC) used 1.9 vCPU-minutes.", "A calculation may also rest on runs that weren't added for it."]}}